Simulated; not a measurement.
{"defect": "a dangling bond on Ge, backed by two Ge and one O", "passivant": "O", "place": "0.8 Å into the Ge from interface 1, Ge(001) under GeO₂", "stack": "GeO₂ on Ge(001)", "series": ["one dangling bond's passivants (at H99, a dangling bond on Ge, backed by two Ge and one O) in a stack of GeO₂ on Ge(001), by the passivant", "O on the dangling bonds in a stack of GeO₂ on Ge(001)"], "model": "The clean cell has 193 atoms and is 11.4 × 11.4 Å in the plane. It repeats 18 Å of Ge and 11 Å of amorphous GeO₂, with no vacuum. In the plane the Ge has r²SCAN's lattice constant (a = 5.677 Å). The film is one small, fully bonded network of about 3.6 g/cm³, which stands in for the glass. The channel's atoms with one, two and three bonds to O number 4, 4 and 0 at interface 1, and 1, 4 and 3 at interface 2. The cell is one of 48 networks that were annealed by switching bonds under a model of springs, with six H atoms on chosen sorts of site. The learned potential PET-MAD relaxed the lowest, and r²SCAN chose among eight for a low energy, a clean gap, a small field in the channel and a usual density. The cell was aged until 47 anneals and pushes with PET-MAD proposed nothing that r²SCAN put 0.01 eV lower. r²SCAN then relaxed its atoms and its period. A real interface has many local structures, and this is only one.", "method": "Plane-wave PAW DFT in our DFT code, with waves that fade out about a cutoff of 510 eV and end at 561, the one k-point (¼, ¼, ¼) and 0.01 eV of Gaussian smearing. The meta-GGA r²SCAN and the screened hybrid HSE06 each relaxed all the atoms, at a fixed lattice. The learned potential PET-MAD, which knows no charge, relaxed 11 starts of the bare defect and 42 with the passivant, and proposed their forms. Rough neutral single points, and then the relaxed states' orbitals, suggested which charges could be stable with the Fermi level between about -1.6 and 1.6 eV on HSE06's scale below. No charge past ±4 was tried, nor past ±2 in a cell that differs from the clean one only by an O atom or an added H. r²SCAN relaxed the likeliest forms, and any that were built by rule, with the charge +1, 0 or −1 when bare and +1, 0 or −1 with the passivant. In each charge that the passivated one held, it also relaxed any new form among the lowest two that another learned potential found from those forms and 32 or more distortions. For the passivated defect that search had two rounds, whose starts and forms are counted together, repeats included. The second had more and other distortions, and handed up to twice as many forms to r²SCAN. HSE06 relaxed the lowest of them, and further starts. Each charge's lowest state was then solved again with a free spin and a search for lower electronic states. A charge counts only if it stays at the defect, and its periodic images are removed by this study's own solution of Komsa and Pasquarello's model for layered dielectrics. The single points are only of the charges that HSE06 holds. So small a cell can't show a shallow level. A layer's band edges are calculated apart, in the same functional on a k-mesh, and lined up by the potential at its inner atoms. They are the bulk material's, and lack a thin layer's confinement, though a monolayer's are those of the lone sheet. A crystal's have r²SCAN's shift from spin–orbit coupling, which nothing else has, and a glass's lie in the tails of its bands. No energy has vibrations or temperature.", "known_errors": "Against 10 measured activation energies of H₂'s reaction with dangling bonds and of the H's loss, with zero-point terms, HSE06 was 0.35 eV off on average (16% of their size). That missed our marks, but beat predicting no change between like cases. The others' mean misses were: HISS 0.36 eV (17%), r²SCAN 0.39 eV (18%). At the Si and Ge of a channel, its barriers counted from H₂ in the gas were on average 0.33 eV too low (21%), and its energies to free an H atom 0.48 eV too high (18%). Some of the measured barriers count from H₂ dissolved in the oxide, which could move that first error by 0.1 eV (6%) either way. Those are all in Si, SiGe, SiC or SiO₂, and no other material's, passivant's or step's energy was checked. r²SCAN's anharmonic X–H stretches were on average 2.6% from 12 measured ones, some of them on free surfaces. That failed our check, as it did no better between like cases than predicting no change. Against 10 measured levels of dangling bonds at Si and SiC under SiO₂, HSE06 was 0.58 eV off on average (28% of the gap). That failed our check, as it did no better between like cases than predicting no change. On Si its +1/0 levels were on average 0.31 eV too low (28%), and its 0/−1 levels 0.13 eV too high (12%). On SiC those of a C adatom over a second-layer C, which may not be the measured centre, were 2.01 eV too high (62%). Against 46 measured levels of main-group defects in bulk crystals, placed in the middle of such stacks' channels, HSE06 gave a value for 43, and was 0.13 eV off on average (7% of the gap). That missed our marks, but beat predicting no change between like cases. Against 24 measured levels of transition metals placed likewise, HSE06 was 0.18 eV off on average (13% of the gap). That passed our check. Against 9 measured levels in insulators, which are less surely assigned, HSE06 gave a value for 7, and was 0.54 eV off on average (8% of the insulator's calculated gap), mostly too low. That missed our marks, but beat predicting no change between like cases. Against 36 measured valence offsets at insulators, HSE06 was 0.73 eV off on average (36% of their size), mostly too low. That missed our marks, but beat predicting no change between like cases. HSE06's isotropic hyperfine couplings were a median of 22% from 9 measured ones. That missed our marks, but beat predicting no change between like cases. This stack's HSE06 barrier for holes from Ge into amorphous GeO₂, as a mean over its interfaces, is 0.64 eV (16%) under the median of 3 laboratories' measurements, which span 0.9 eV. A 4×4 k-mesh moved r²SCAN's formation energies of seven defects by up to 0.03 eV (about 1%) in a stack on Si that is 12 Å wide, and a Si vacancy's by 0.18 eV (about 5%) in one of 11 Å. The search for forms had one round unless the method says two, and it can miss a lower one, above all in a glass. After one round, a harder search put some charge over 0.1 eV lower in r²SCAN in 18 of 70 random defects, by 0.55 eV on average (19% of those formation energies) and up to 1.3. After two, a third round did so in 8 of 50 others, by 0.47 eV on average (23% of those formation energies) and up to 1.0. A state with fewer than two unpaired electrons had our DFT code's light search for lower electronic states, and its standard one lowered none of 180 such states. In 139 defects, VASP's r²SCAN levels on the same structures differed by 0.02 eV on average (0.8% of the first layer's HSE06 gap). In 73 cases drawn at random, a wider search from another seed found a passivated form over 0.1 eV lower in r²SCAN for 21, by up to 3.44 eV (74% of its binding energy). In 69 cases, VASP's r²SCAN binding energy on the same structures differed by 0.03 eV on average (0.5%).", "notes": ["The stack was built round an H atom at this site, so a larger passivant may have less room than one that was there as the insulator grew.", "In each charge the search preferred forms in which the passivant stays as a cap on that atom. One with other bonds can be lower.", "In HSE06 the passivant isn't only a cap, as it also bonds to other atoms: in charge +1, 0 and −1, Ge126. Such a charge's energies aren't those of one bond.", "At a level outside the gap of Ge, one of the two charges would in time give its carrier to those bands. It stays at the defect here, since this thin cell's gap is wider or its own atoms hold it.", "With the passivant: In HSE06 these atoms have left their sites in the clean stack, by up to 2.4 Å: in charge +1 and 0, O145. The energies and levels of such a charge include that rearrangement.", "With the passivant: In charge −1 it lies 0.2 Å into the amorphous GeO₂ from interface 1, Ge(001) under GeO₂."], "conventions": "Edges, levels and orbitals count from each functional's own valence edge of Ge, where that layer comes nearest to the bare defect. A built-in field makes that edge vary with depth, which moves any energy that changes the charge. A binding energy is what it takes to remove the passivant, and a reaction energy is negative where passivation gives energy off. An energy at an edge or at mid-gap has the Fermi level there in Ge, and each defect in its lowest held charge. Atoms keep their numbers in the clean stack, added ones follow those, and z runs across the layers. Each near atom is at its periodic image nearest the defect, so a bond may cross the cell's edge. An IAO charge is an atom's charge in our DFT code's intrinsic atomic orbitals.", "band_edges_eV": {"HSE06": {"Ge": {"valence": 0.0, "conduction": 0.67}, "amorphous GeO₂": {"valence": -3.55, "conduction": 1.64}}, "HISS": {"Ge": {"valence": 0.0, "conduction": 0.93}, "amorphous GeO₂": {"valence": -4.05, "conduction": 2.23}}, "TASK": {"Ge": {"valence": 0.0, "conduction": 0.73}, "amorphous GeO₂": {"valence": -3.13, "conduction": 2.1}}, "r²SCAN": {"Ge": {"valence": 0.0, "conduction": 0.26}, "amorphous GeO₂": {"valence": -2.88, "conduction": 1.06}}, "G₀W₀ from HSE06, in the bulk crystal, on HSE06's scale, with no like correction to the defect's levels": {"known_error": "G₀W₀'s edges aren't shown to be better than the hybrids'.", "Ge": {"valence": -0.51, "conduction": 0.27}}}, "binding_energy_eV": {"against a free O atom": {"with both in charge +1": {"HSE06": 4.99, "HISS": 5.05, "r²SCAN": 5.28}, "with both in charge 0": {"HSE06": 4.65, "HISS": 4.74, "r²SCAN": 4.93}, "with both in charge −1": {"HSE06": 4.92, "HISS": 4.99, "r²SCAN": 5.23}, "at the valence edge": {"HSE06": 4.95, "HISS": 5.05, "r²SCAN": 5.18}, "at mid-gap": {"HSE06": 4.92, "HISS": 4.94, "r²SCAN": 5.23}, "at the conduction edge": {"HSE06": 4.92, "HISS": 4.99, "r²SCAN": 5.23}}}, "reaction_energy_at_mid-gap_eV": {"exchanging atoms with O₂ molecules": {"HSE06": -2.21, "HISS": -2.41, "r²SCAN": -2.41}, "from H₂O, giving off H₂": {"HSE06": 0.41, "HISS": 0.35, "r²SCAN": 0.08}}, "effect on the gap of Ge": {"bare, it has a deep level in the gap; with the passivant, it has a deep level in the gap": ["HSE06", "HISS"], "bare, it has a deep level in the gap; with the passivant, it has the charge −1 across the gap, as a fixed charge or an ionised acceptor": ["TASK", "r²SCAN"]}, "lowest_held_charges_as_the_Fermi_level_rises_through_that_gap": {"bare": {"HSE06": ["0", "−1"], "HISS": ["+1", "0", "−1"], "TASK": ["0", "−1"], "r²SCAN": ["0", "−1"]}, "passivated": {"HSE06": ["+1", "−1"], "HISS": ["+1", "−1"], "TASK": ["−1"], "r²SCAN": ["−1"]}}, "charge_transition_levels_eV": {"bare": {"+1/0": {"HSE06": -0.04, "HISS": 0.07, "TASK": -0.28, "r²SCAN": -0.25}, "0/−1": {"HSE06": 0.25, "HISS": 0.52, "TASK": 0.22, "r²SCAN": 0.05}}, "passivated": {"+1/0, which are never the lowest together in HSE06": {"HSE06": 0.3, "HISS": 0.38, "TASK": 0.0, "r²SCAN": 0.1}, "+1/−1": {"HSE06": 0.14, "HISS": 0.33, "TASK": -0.09, "r²SCAN": -0.08}, "0/−1, which are never the lowest together in HSE06": {"HSE06": -0.03, "HISS": 0.27, "TASK": -0.18, "r²SCAN": -0.26}}}, "agreement_of_the_functionals": {"spread_of_the_binding_energy_at_mid-gap": "0.31 eV, or 6% of HSE06's binding energy", "all_give_the_reaction_with_the_elements_one_sign": true}, "bare_at_mid-gap_in_HSE06": [{"charge": "−1", "net_spin_moment_mu_B": 0, "atoms": [{"atom": "Ge91", "bonds_angstrom": {"O165": 1.805, "Ge81": 2.592, "Ge88": 2.62}, "bond_angles_degrees": [89.6, 89.9, 95.8], "iao_charge": 0.42, "iao_charge_in_the_clean_stack": 0.62}], "largest_move_of_a_host_atom_angstrom": {"within 5 Å": 0.58, "beyond": 0.07}, "localised_orbitals": [{"eV": -0.16, "spin": "both", "filling": 1.0, "share_on_the_near_atoms": 0.59, "largest_shares": {"Ge91": 0.23, "Ge88": 0.09, "Ge81": 0.09, "O165": 0.05}}], "included_correction_for_periodic_images_eV": 0.02}], "passivated_in_HSE06": [{"charge": "+1", "net_spin_moment_mu_B": 0, "atoms": [{"atom": "O194", "bonds_angstrom": {"Ge126": 1.725, "Ge91": 1.807}, "bond_angles_degrees": [124.2], "iao_charge": -0.79}, {"atom": "Ge91", "bonds_angstrom": {"O165": 1.769, "O194": 1.807, "Ge81": 2.434, "Ge88": 2.471}, "bond_angles_degrees": [105.1, 105.8, 106.5, 108.0, 112.2, 118.6], "iao_charge": 0.94, "iao_charge_in_the_clean_stack": 0.62}, {"atom": "Ge84", "bonds_angstrom": {"O145": 1.819, "Ge95": 2.421, "Ge76": 2.431, "Ge79": 2.499}, "bond_angles_degrees": [97.5, 101.0, 108.4, 110.9, 111.5, 126.5], "iao_charge": 0.39, "iao_charge_in_the_clean_stack": -0.1}, {"atom": "Ge92", "bonds_angstrom": {"O145": 1.752, "O141": 2.22, "Ge83": 2.45, "Ge97": 2.46}, "bond_angles_degrees": [104.0, 104.2, 104.4, 107.4, 112.0, 124.8], "iao_charge": 0.76, "iao_charge_in_the_clean_stack": 0.45}, {"atom": "Ge126", "bonds_angstrom": {"O194": 1.725, "O147": 1.727, "O156": 1.74, "O141": 1.849}, "bond_angles_degrees": [101.9, 102.8, 103.7, 108.1, 114.2, 124.9], "iao_charge": 1.63, "iao_charge_in_the_clean_stack": 1.64}, {"atom": "O145", "bonds_angstrom": {"Ge92": 1.752, "Ge84": 1.819}, "bond_angles_degrees": [133.8], "iao_charge": -0.8, "iao_charge_in_the_clean_stack": -0.81}], "new_bonds_angstrom": {"Ge84–O145": 1.82, "Ge91–O194": 1.81, "Ge92–O141": 2.22, "Ge126–O194": 1.73}, "broken_bonds_angstrom": {"Ge84–Ge92": 3.28, "Ge126–O145": 3.87}, "largest_move_of_a_host_atom_angstrom": {"within 5 Å": 2.09, "beyond": 1.38}, "included_correction_for_periodic_images_eV": 0.07}, {"charge": "0", "net_spin_moment_mu_B": 1, "atoms": [{"atom": "O194", "bonds_angstrom": {"Ge126": 1.741, "Ge91": 1.797}, "bond_angles_degrees": [129.3], "iao_charge": -0.8}, {"atom": "Ge91", "bonds_angstrom": {"O165": 1.773, "O194": 1.797, "Ge81": 2.459, "Ge88": 2.47}, "bond_angles_degrees": [105.4, 105.5, 107.5, 110.1, 110.7, 117.0], "iao_charge": 0.94, "iao_charge_in_the_clean_stack": 0.62}, {"atom": "Ge92", "bonds_angstrom": {"O145": 1.762, "Ge83": 2.42, "Ge97": 2.432}, "bond_angles_degrees": [105.1, 106.6, 114.4], "iao_charge": 0.48, "iao_charge_in_the_clean_stack": 0.45}, {"atom": "Ge84", "bonds_angstrom": {"O145": 1.778, "Ge76": 2.414, "Ge95": 2.418, "Ge79": 2.467}, "bond_angles_degrees": [94.2, 95.0, 112.5, 113.1, 115.2, 124.2], "iao_charge": 0.4, "iao_charge_in_the_clean_stack": -0.1}, {"atom": "Ge126", "bonds_angstrom": {"O147": 1.738, "O156": 1.738, "O194": 1.741, "O141": 1.763}, "bond_angles_degrees": [104.0, 105.2, 107.8, 108.3, 112.8, 118.3], "iao_charge": 1.64, "iao_charge_in_the_clean_stack": 1.64}, {"atom": "O145", "bonds_angstrom": {"Ge92": 1.762, "Ge84": 1.778}, "bond_angles_degrees": [139.1], "iao_charge": -0.81, "iao_charge_in_the_clean_stack": -0.81}], "new_bonds_angstrom": {"Ge84–O145": 1.78, "Ge91–O194": 1.8, "Ge126–O194": 1.74}, "broken_bonds_angstrom": {"Ge84–Ge92": 3.32, "Ge126–O145": 4.31}, "largest_move_of_a_host_atom_angstrom": {"within 5 Å": 2.36, "beyond": 1.21}, "hirshfeld_spins": {"Ge92": 0.45, "Ge83": 0.08, "Ge97": 0.08}, "hyperfine_couplings_MHz": [{"atom": "Ge92", "isotope": "Ge-73", "isotropic": -297.7, "principal_values": [-344.3, -274.7, -274.0]}, {"atom": "O141", "isotope": "O-17", "isotropic": -87.6, "principal_values": [-99.3, -81.8, -81.7]}, {"atom": "Ge93", "isotope": "Ge-73", "isotropic": -35.4, "principal_values": [-40.8, -33.0, -32.4]}, {"atom": "Ge74", "isotope": "Ge-73", "isotropic": -29.2, "principal_values": [-33.8, -27.3, -26.5]}], "included_correction_for_periodic_images_eV": 0.0}, {"charge": "−1", "net_spin_moment_mu_B": 0, "atoms": [{"atom": "O194", "bonds_angstrom": {"Ge91": 1.748, "Ge126": 1.828}, "bond_angles_degrees": [113.9], "iao_charge": -0.79}, {"atom": "Ge91", "bonds_angstrom": {"O194": 1.748, "O165": 1.764, "Ge81": 2.481, "Ge88": 2.513}, "bond_angles_degrees": [99.9, 100.6, 102.9, 105.0, 118.8, 125.2], "iao_charge": 0.99, "iao_charge_in_the_clean_stack": 0.62}], "new_bonds_angstrom": {"Ge91–O194": 1.75, "Ge126–O194": 1.83}, "largest_move_of_a_host_atom_angstrom": {"within 5 Å": 0.88, "beyond": 0.93}, "included_correction_for_periodic_images_eV": 0.08, "near_atoms_angstrom": {"Ge91": [-0.55, -0.44, -0.51], "O194": [-0.11, -0.22, 1.16], "O145": [1.39, 1.44, 0.24], "Ge126": [0.15, 1.53, 1.63], "O165": [-1.83, -1.65, -0.35], "O156": [-1.57, 1.84, 1.17], "Ge81": [1.07, -1.55, -2.03], "Ge88": [-1.73, 1.25, -1.95], "Ge92": [2.35, 2.66, -0.59], "O148": [0.44, -2.5, 2.64], "O147": [0.31, 1.34, 3.42], "O141": [0.59, 3.31, 1.74], "O187": [-2.38, -1.85, 2.64], "O158": [2.16, -3.44, 0.69], "Ge94": [-2.98, -2.85, -0.88], "Ge115": [2.08, -2.9, 2.34], "O144": [3.19, -1.56, 2.57], "Ge73": [-0.31, -3.01, -3.49], "Ge80": [-3.18, -0.11, -3.45]}}], "higher_forms_with_the_passivant": {"charge +1": {"r²SCAN": [{"eV_higher": 0.33, "net_spin_moment_mu_B": 0, "new_bonds_angstrom": {"Ge84–O145": 1.81, "Ge91–O194": 1.81, "Ge92–O141": 1.81, "Ge126–O187": 1.92, "Ge126–O194": 1.72}, "broken_bonds_angstrom": {"Ge84–Ge92": 3.26, "Ge126–O141": 3.49, "Ge126–O145": 4.69}}, {"eV_higher": 0.66, "net_spin_moment_mu_B": 0, "new_bonds_angstrom": {"Ge84–O145": 1.81, "Ge91–O194": 1.83, "Ge92–O141": 1.84, "Ge126–O148": 2.0, "Ge126–O194": 1.72}, "broken_bonds_angstrom": {"Ge84–Ge92": 3.27, "Ge126–O141": 3.08, "Ge126–O145": 4.21}}]}, "charge 0": {"r²SCAN": [{"eV_higher": 0.79, "net_spin_moment_mu_B": 1, "new_bonds_angstrom": {"Ge84–O145": 1.81, "Ge91–O194": 1.78, "Ge92–O141": 1.82, "Ge126–O194": 1.78}, "broken_bonds_angstrom": {"Ge84–Ge92": 3.26, "Ge126–O141": 3.25, "Ge126–O145": 4.43}}]}, "charge −1": {"HSE06": [{"eV_higher": 0.06, "net_spin_moment_mu_B": 0, "new_bonds_angstrom": {"Ge91–O145": 1.93, "Ge91–O194": 1.8, "Ge126–O194": 1.72}, "broken_bonds_angstrom": {"Ge126–O145": 3.21}}], "r²SCAN": [{"eV_higher": 0.08, "net_spin_moment_mu_B": 0, "new_bonds_angstrom": {"Ge91–O145": 1.94, "Ge91–O194": 1.8, "Ge126–O194": 1.72}, "broken_bonds_angstrom": {"Ge126–O145": 3.19}}, {"eV_higher": 0.13, "net_spin_moment_mu_B": 0, "new_bonds_angstrom": {"Ge91–O145": 1.96, "Ge91–O194": 1.82, "Ge126–O194": 1.73}, "broken_bonds_angstrom": {"Ge126–O145": 3.2}}, {"eV_higher": 0.32, "net_spin_moment_mu_B": 0, "new_bonds_angstrom": {"Ge84–O145": 1.76, "Ge91–O194": 1.8, "Ge126–O194": 1.74}, "broken_bonds_angstrom": {"Ge84–Ge92": 3.11, "Ge126–O145": 5.49}}]}}, "run_times": ["r²SCAN relaxation in our DFT code, 9 runs (192 to 193 atoms): 119 to 332 s each on 16 vCPUs (AMD EPYC).", "search of the defect's forms with the learned potential PET-MAD, 3 runs (192 to 193 atoms): 136 to 208 s each on 16 vCPUs (AMD EPYC, Intel Xeon).", "r²SCAN single point with a search for lower states in our DFT code, 4 runs (192 to 193 atoms): 159 to 287 s each on 16 vCPUs (AMD EPYC).", "r²SCAN rough single points on the proposed forms in our DFT code, 4 runs (192 to 193 atoms): 105 to 206 s each on 16 vCPUs (AMD EPYC, AMD EPYC 9755, Intel Xeon Platinum 8259CL).", "HSE06 relaxation in our DFT code (193 atoms): 317 s on 32 vCPUs (AMD EPYC).", "HSE06 single point with a search for lower states in our DFT code, 4 runs (192 to 193 atoms): 43 to 56 s each on one H200.", "HSE06 relaxation in our DFT code, 3 runs (192 atoms): 20 to 33 s each on one H200.", "HISS single point with a search for lower states in our DFT code, 4 runs (192 to 193 atoms): 60 to 87 s each on one H200.", "TASK single point with a search for lower states in our DFT code, 4 runs (192 to 193 atoms): 150 to 266 s each on 16 vCPUs (AMD EPYC).", "r²SCAN relaxation in our DFT code, 17 runs (193 atoms): 12 to 35 s each on one H100.", "relaxations with a learned potential, and not DFT, 4 runs (193 atoms): 8 to 13 s each on one shared H100.", "r²SCAN single point with a search for lower states in our DFT code, 3 runs (193 atoms): 14 to 21 s each on one H100.", "HSE06 relaxation in our DFT code, 4 runs (193 atoms): 22 to 34 s each on one H100.", "HSE06 single point with a search for lower states in our DFT code, 3 runs (193 atoms): 43 to 52 s each on one H100.", "HISS single point with a search for lower states in our DFT code, 3 runs (193 atoms): 60 to 61 s each on one H100.", "TASK single point with a search for lower states in our DFT code, 3 runs (193 atoms): 17 to 20 s each on one H100."]}